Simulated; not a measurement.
{"defect": "a dangling bond on N, backed by two Si", "passivant": "S in place of the N", "place": "0.4 Å into the amorphous Si₂N₂O from interface 1, Si(001) under Si₂N₂O", "stack": "Si₂N₂O on Si(001)", "series": ["one dangling bond's passivants (at H174, a dangling bond on N, backed by two Si) in a stack of Si₂N₂O on Si(001), by the passivant", "S in place of the N on the dangling bonds in a stack of Si₂N₂O on Si(001)"], "model": "The clean cell has 244 atoms and is 11.5 × 11.5 Å in the plane. It repeats 18 Å of Si and 10 Å of amorphous Si₂N₂O, with no vacuum. In the plane the Si has r²SCAN's lattice constant (a = 5.444 Å). The film is one small, fully bonded network of about 2.9 g/cm³, which stands in for the glass. The channel's atoms with one, two and three bonds to O or N number 2, 6 and 1 at interface 1, and 2, 6 and 1 at interface 2. The cell is one of 48 networks that were annealed by switching bonds under a model of springs, with eight H atoms on chosen sorts of site. The learned potential PET-MAD relaxed the lowest, and r²SCAN chose among eight for a low energy, a clean gap, a small field in the channel and a usual density. The first choice broke bonds as it aged, and this is a later one. The cell was aged until 47 anneals and pushes with PET-MAD proposed nothing that r²SCAN put 0.01 eV lower. r²SCAN then relaxed its atoms and its period. A real interface has many local structures, and this is only one.", "method": "Plane-wave PAW DFT in our DFT code, with waves that fade out about a cutoff of 510 eV and end at 561, the one k-point (¼, ¼, ¼) and 0.01 eV of Gaussian smearing. The meta-GGA r²SCAN and the screened hybrid HSE06 each relaxed all the atoms, at a fixed lattice. The learned potential PET-MAD, which knows no charge, relaxed 11 starts of the bare defect and 15 with the passivant, and proposed their forms. Rough neutral single points, and then the relaxed states' orbitals, suggested which charges could be stable with the Fermi level between about -1.5 and 2.7 eV on HSE06's scale below. No charge past ±4 was tried, nor past ±2 in a cell that differs from the clean one only by an O atom or an added H. r²SCAN relaxed the likeliest forms, and any that were built by rule, with the charge +1, 0 or −1 when bare and +4, +3, +2, +1 or 0 with the passivant. HSE06 relaxed the lowest of them, and further starts. Each charge's lowest state was then solved again with a free spin and a search for lower electronic states. A charge counts only if it stays at the defect, and its periodic images are removed by this study's own solution of Komsa and Pasquarello's model for layered dielectrics. The single points are only of the charges that HSE06 holds. So small a cell can't show a shallow level. A layer's band edges are calculated apart, in the same functional on a k-mesh, and lined up by the potential at its inner atoms. They are the bulk material's, and lack a thin layer's confinement, though a monolayer's are those of the lone sheet. A crystal's have r²SCAN's shift from spin–orbit coupling, which nothing else has, and a glass's lie in the tails of its bands. No energy has vibrations or temperature.", "known_errors": "Against 10 measured activation energies of H₂'s reaction with dangling bonds and of the H's loss, with zero-point terms, HSE06 was 0.35 eV off on average (16% of their size). That missed our marks, but beat predicting no change between like cases. The others' mean misses were: HISS 0.36 eV (17%), r²SCAN 0.39 eV (18%). At the Si and Ge of a channel, its barriers counted from H₂ in the gas were on average 0.33 eV too low (21%), and its energies to free an H atom 0.48 eV too high (18%). Some of the measured barriers count from H₂ dissolved in the oxide, which could move that first error by 0.1 eV (6%) either way. Those are all in Si, SiGe, SiC or SiO₂, and no other material's, passivant's or step's energy was checked. r²SCAN's anharmonic X–H stretches were on average 2.6% from 12 measured ones, some of them on free surfaces. That failed our check, as it did no better between like cases than predicting no change. Against 10 measured levels of dangling bonds at Si and SiC under SiO₂, HSE06 was 0.58 eV off on average (28% of the gap). That failed our check, as it did no better between like cases than predicting no change. On Si its +1/0 levels were on average 0.31 eV too low (28%), and its 0/−1 levels 0.13 eV too high (12%). On SiC those of a C adatom over a second-layer C, which may not be the measured centre, were 2.01 eV too high (62%). Against 46 measured levels of main-group defects in bulk crystals, placed in the middle of such stacks' channels, HSE06 gave a value for 43, and was 0.13 eV off on average (7% of the gap). That missed our marks, but beat predicting no change between like cases. Against 24 measured levels of transition metals placed likewise, HSE06 was 0.18 eV off on average (13% of the gap). That passed our check. Against 9 measured levels in insulators, which are less surely assigned, HSE06 gave a value for 7, and was 0.54 eV off on average (8% of the insulator's calculated gap), mostly too low. That missed our marks, but beat predicting no change between like cases. Against 36 measured valence offsets at insulators, HSE06 was 0.73 eV off on average (36% of their size), mostly too low. That missed our marks, but beat predicting no change between like cases. HSE06's isotropic hyperfine couplings were a median of 22% from 9 measured ones. That missed our marks, but beat predicting no change between like cases. A 4×4 k-mesh moved r²SCAN's formation energies of seven defects by up to 0.03 eV (about 1%) in a stack on Si that is 12 Å wide, and a Si vacancy's by 0.18 eV (about 5%) in one of 11 Å. The search for forms had one round unless the method says two, and it can miss a lower one, above all in a glass. After one round, a harder search put some charge over 0.1 eV lower in r²SCAN in 18 of 70 random defects, by 0.55 eV on average (19% of those formation energies) and up to 1.3. After two, a third round did so in 8 of 50 others, by 0.47 eV on average (23% of those formation energies) and up to 1.0. A state with fewer than two unpaired electrons had our DFT code's light search for lower electronic states, and its standard one lowered none of 180 such states. In 139 defects, VASP's r²SCAN levels on the same structures differed by 0.02 eV on average (0.8% of the first layer's HSE06 gap). In 73 cases drawn at random, a wider search from another seed found a passivated form over 0.1 eV lower in r²SCAN for 21, by up to 3.44 eV (74% of its binding energy). In 69 cases, VASP's r²SCAN binding energy on the same structures differed by 0.03 eV on average (0.5%).", "notes": ["Where a charge has rebonded, that goes into its binding and reaction energies too.", "At a level outside the gap of Si, one of the two charges would in time give its carrier to those bands. It stays at the defect here, since this thin cell's gap is wider or its own atoms hold it.", "Bare: In HSE06's charge 0 every held start rebonded, so that the defect left the site at which it was made, or spread into the glass. A level to a charge that stayed includes that rearrangement, which needn't be undone when the carrier returns.", "Bare: In r²SCAN charge −1 lies 0.29 eV lower, by its relaxation alone, once the defect has moved to a site nearby, which isn't counted here.", "Bare: The defect may have further levels in its own layer's wider gap, since a charge whose orbital lies in the bands of Si can't be kept on it here.", "With the passivant: In HSE06's charge +2 every held start rebonded, so that the defect left the site at which it was made, or spread into the glass. A level to a charge that stayed includes that rearrangement, which needn't be undone when the carrier returns.", "With the passivant: In r²SCAN charge +1 lies 0.43 eV lower, by its relaxation alone, once the defect has moved to a site nearby, which isn't counted here.", "With the passivant: In HSE06 these atoms have left their sites in the clean stack, by up to 1.7 Å: in charge +1, S245. The energies and levels of such a charge include that rearrangement.", "With the passivant: The defect may have further levels in its own layer's wider gap, since a charge whose orbital lies in the bands of Si can't be kept on it here.", "With the passivant: In charge +1 it lies 1.8 Å into the amorphous Si₂N₂O from interface 1, Si(001) under Si₂N₂O."], "conventions": "Edges, levels and orbitals count from each functional's own valence edge of Si, where that layer comes nearest to the bare defect. A built-in field makes that edge vary with depth, which moves any energy that changes the charge. A binding energy is what it takes to remove the passivant, and a reaction energy is negative where passivation gives energy off. A solid element has its r²SCAN structure, a dense k-mesh, and no spin unless it's Cr, Mn, Fe, Co or Ni. An energy at an edge or at mid-gap has the Fermi level there in Si, and each defect in its lowest held charge. Atoms keep their numbers in the clean stack, added ones follow those, and z runs across the layers. Each near atom is at its periodic image nearest the defect, so a bond may cross the cell's edge. An IAO charge is an atom's charge in our DFT code's intrinsic atomic orbitals.", "band_edges_eV": {"HSE06": {"Si": {"valence": 0.0, "conduction": 1.13}, "amorphous Si₂N₂O": {"valence": -1.52, "conduction": 3.49}}, "HISS": {"Si": {"valence": 0.0, "conduction": 1.41}, "amorphous Si₂N₂O": {"valence": -1.81, "conduction": 4.07}}, "TASK": {"Si": {"valence": 0.0, "conduction": 1.0}, "amorphous Si₂N₂O": {"valence": -1.41, "conduction": 3.89}}, "r²SCAN": {"Si": {"valence": 0.0, "conduction": 0.76}, "amorphous Si₂N₂O": {"valence": -1.15, "conduction": 2.92}}, "G₀W₀ from HSE06, in the bulk crystal, on HSE06's scale, with no like correction to the defect's levels": {"known_error": "G₀W₀'s edges aren't shown to be better than the hybrids'. It has no vertex terms or vibrations, its gap of Si is 1.41 eV, or 26% over the 1.12 measured at room temperature, and a start from r²SCAN made seven crystals' gaps 6 to 15% narrower.", "Si": {"valence": -0.55, "conduction": 0.86}}}, "reaction_energy_at_mid-gap_eV": {"exchanging atoms with orthorhombic S₈ and N₂ molecules": {"HSE06": 0.39, "HISS": 0.4, "r²SCAN": 0.59}}, "effect on the gap of Si": {"bare, it has a deep level in the gap, with a charge that has rebonded; with the passivant, it is neutral across the gap": ["HSE06", "TASK", "r²SCAN"], "bare, it has a deep level in the gap, with a charge that has rebonded; with the passivant, it has a deep level in the gap, with a charge that has rebonded": ["HISS"]}, "lowest_held_charges_as_the_Fermi_level_rises_through_that_gap": {"bare": {"HSE06": ["+1", "0"], "HISS": ["+1", "0"], "TASK": ["+1", "0"], "r²SCAN": ["+1", "0"]}, "passivated": {"HSE06": ["0"], "HISS": ["+2", "0"], "TASK": ["0"], "r²SCAN": ["0"]}}, "charge_transition_levels_eV": {"bare": {"+1/0": {"HSE06": 0.61, "HISS": 0.73, "TASK": 0.33, "r²SCAN": 0.27}, "0/−1": {"HSE06": 1.6, "HISS": 1.94, "TASK": 1.31, "r²SCAN": 1.33}}, "passivated": {"+2/+1, which are never the lowest together in HSE06": {"HSE06": 0.83, "HISS": 1.01, "TASK": 0.39, "r²SCAN": 0.41}, "+2/0": {"HSE06": -0.13, "HISS": 0.02, "TASK": -0.51, "r²SCAN": -0.37}, "+1/0, which are never the lowest together in HSE06": {"HSE06": -1.08, "HISS": -0.98, "TASK": -1.41, "r²SCAN": -1.15}}}, "agreement_of_the_functionals": {"all_give_the_reaction_with_the_elements_one_sign": true}, "bare_at_mid-gap_in_HSE06": [{"charge": "+1", "net_spin_moment_mu_B": 0, "atoms": [{"atom": "N173", "bonds_angstrom": {"Si118": 1.673, "Si207": 1.767, "Si116": 1.803}, "bond_angles_degrees": [92.4, 97.9, 128.3], "iao_charge": -1.07, "iao_charge_in_the_clean_stack": -1.02}], "new_bonds_angstrom": {"Si116–N173": 1.8}, "largest_move_of_a_host_atom_angstrom": {"within 5 Å": 0.72, "beyond": 0.24}, "included_correction_for_periodic_images_eV": 0.08}], "passivated_in_HSE06": [{"charge": "+2", "net_spin_moment_mu_B": 0, "atoms": [{"atom": "S245", "bonds_angstrom": {"Si118": 2.011, "Si115": 2.175}, "bond_angles_degrees": [109.0], "iao_charge": -0.23}, {"atom": "Si115", "bonds_angstrom": {"H119": 1.457, "S245": 2.175, "Si100": 2.284, "Si106": 2.328}, "bond_angles_degrees": [92.4, 95.3, 107.1, 108.3, 122.3, 122.6], "iao_charge": 0.25, "iao_charge_in_the_clean_stack": 0.1}, {"atom": "Si118", "bonds_angstrom": {"N138": 1.663, "S245": 2.011, "Si116": 2.277}, "bond_angles_degrees": [108.6, 117.2, 133.3], "iao_charge": 0.86, "iao_charge_in_the_clean_stack": 0.82}], "new_bonds_angstrom": {"Si115–S245": 2.18, "Si118–S245": 2.01, "N165–Si207": 1.87}, "broken_bonds_angstrom": {"Si115–Si118": 3.41}, "largest_move_of_a_host_atom_angstrom": {"within 5 Å": 1.28, "beyond": 1.01}, "included_correction_for_periodic_images_eV": 0.33}, {"charge": "+1", "net_spin_moment_mu_B": 1, "atoms": [{"atom": "S245", "bonds_angstrom": {"Si118": 2.025}, "iao_charge": -0.25}], "new_bonds_angstrom": {"Si118–S245": 2.02, "N165–Si207": 1.89}, "largest_move_of_a_host_atom_angstrom": {"within 5 Å": 1.01, "beyond": 0.46}, "hirshfeld_spins": {"S245": 0.59}, "hyperfine_couplings_MHz": [{"atom": "S245", "isotope": "S-33", "isotropic": 12.8, "principal_values": [-53.3, -51.7, 143.3]}, {"atom": "Si115", "isotope": "Si-29", "isotropic": -66.9, "principal_values": [-92.4, -55.8, -52.5]}, {"atom": "Si116", "isotope": "Si-29", "isotropic": -54.4, "principal_values": [-66.0, -48.9, -48.2]}, {"atom": "Si118", "isotope": "Si-29", "isotropic": 38.1, "principal_values": [34.1, 39.2, 41.0]}], "localised_orbitals": [{"eV": 0.12, "spin": "down", "filling": 0.0, "share_on_the_near_atoms": 0.81, "largest_shares": {"S245": 0.52, "Si115": 0.09}}], "included_correction_for_periodic_images_eV": 0.07}, {"charge": "0", "net_spin_moment_mu_B": 0, "atoms": [{"atom": "S245", "bonds_angstrom": {"Si118": 2.096, "Si207": 2.13}, "bond_angles_degrees": [96.4], "iao_charge": -0.37}], "new_bonds_angstrom": {"Si118–S245": 2.1, "Si207–S245": 2.13}, "largest_move_of_a_host_atom_angstrom": {"within 5 Å": 0.24, "beyond": 0.09}, "included_correction_for_periodic_images_eV": 0.0, "near_atoms_angstrom": {"S245": [0.0, 0.0, 0.0], "Si118": [1.94, -0.34, -0.71], "Si207": [0.26, 2.07, 0.41], "O231": [-1.94, -0.42, 1.81], "Si210": [-2.59, -0.91, 0.36], "O227": [-2.8, 0.38, -0.65], "N137": [-1.82, -2.22, -0.45], "N131": [1.21, 1.95, 1.84], "Si116": [1.53, 1.37, -2.15], "O221": [-1.23, 2.57, 0.88], "N138": [3.04, 0.2, 0.55], "N156": [1.09, 2.75, -1.02], "Si111": [-2.4, 1.29, -2.0], "Si107": [-0.43, 0.88, -3.31], "Si115": [1.77, -2.49, -1.82], "Si180": [2.82, 1.54, 1.64], "Si206": [-2.16, 0.6, 3.06]}}], "higher_forms_with_the_passivant": {"charge 0": {"r²SCAN": [{"eV_higher": 0.91, "net_spin_moment_mu_B": 0, "new_bonds_angstrom": {"Si118–S245": 2.0, "N165–Si207": 1.89}}]}}, "charges_tried_and_not_held_with_the_passivant": {"r²SCAN": {"+4": "a hole lay in the stack's own filled states, wholly or in part", "+3": "a hole lay in the stack's own filled states, wholly or in part"}}, "run_times": ["r²SCAN relaxation in our DFT code, 6 runs (243 to 244 atoms): 43 to 376 s each on 16 vCPUs (AMD EPYC, Intel Xeon).", "search of the defect's forms with the learned potential PET-MAD, 2 runs (243 atoms): 163 to 227 s each on 16 vCPUs (AMD EPYC, Intel Xeon).", "r²SCAN single point with a search for lower states in our DFT code, 4 runs (243 to 244 atoms): 87 to 178 s each on 16 vCPUs (AMD EPYC, Intel Xeon).", "r²SCAN rough single points on the proposed forms in our DFT code, 3 runs (243 atoms): 47 to 126 s each on 16 vCPUs (AMD EPYC, Intel Xeon).", "HSE06 relaxation in our DFT code, 4 runs (243 to 244 atoms): 251 to 1,434 s each on 16 vCPUs (AMD EPYC, Intel Xeon).", "HSE06 single point with a search for lower states in our DFT code (244 atoms): 364 s on 32 vCPUs (AMD EPYC).", "HSE06 single point with a search for lower states in our DFT code, 6 runs (243 atoms): 30 to 51 s each on one H100.", "HISS single point with a search for lower states in our DFT code, 6 runs (243 atoms): 44 to 69 s each on one H100.", "HISS single point with a search for lower states in our DFT code (244 atoms): 365 s on 32 vCPUs (AMD EPYC).", "TASK single point with a search for lower states in our DFT code, 6 runs (243 atoms): 11 to 18 s each on one H100.", "TASK single point with a search for lower states in our DFT code (244 atoms): 93 s on 16 vCPUs (AMD EPYC).", "r²SCAN relaxation in our DFT code, 15 runs (243 to 244 atoms): 11 to 30 s each on one H100.", "r²SCAN single point with a search for lower states in our DFT code, 3 runs (243 atoms): 11 to 19 s each on one H100.", "HSE06 relaxation in our DFT code, 3 runs (243 atoms): 23 to 39 s each on one H100."]}